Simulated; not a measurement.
{"formula": "Pd6CuGa", "space_group": "P4/mmm", "property": "relaxed structure and formation energy", "method": {"name": "r²SCAN", "program": "dft", "known_error": "On alloys and other crystals with few anions or none in our tests, it missed measured formation enthalpies by 0.05 eV per atom and volumes by 1.5% on average. Its competing phases and elements may have used any of our builds. Put on one zero, their energies agreed within 0.13 meV per atom in nine of ten, but about one magnetic run in fifty ended in another state."}, "notes": ["A learned potential took the relaxation's first steps, and DFT finished it. No distortion of lower symmetry was looked for, except any that an order of spins or orbitals brings, so the crystal may be unstable against one.", "The hull is built from a list of measured and predicted phases of these elements, in the same method. Most of those were relaxed by a learned potential and then loosely by DFT, which in a few left the potential's cell as it was.", "In our tests the cohesive energies of 22 transition metals missed by 0.4 eV per atom on average, and a compound carries its elements' errors in proportion.", "The states at the Fermi level are averaged over about 0.1 eV.", "A label such as Pd1 counts that element's sites, in the structure's order.", "The formation energy is relative to fcc Pd (ferromagnetic in r²SCAN, unlike the real metal; the moments lower that metal by about 10 meV per Pd atom), fcc Cu and α-Ga.", "Our list of phases has no other structure of this formula, so none was compared."], "caution": "Some of these results are doubtful; see the notes after them.", "structure": {"cell": {"a": 5.46, "c": 3.863}, "sites": [["Pd", "2e", 0, 0.5, 0.5], ["Pd", "4j", 0.2505, 0.2505, 0], ["Cu", "1b", 0, 0, 0.5], ["Ga", "1d", 0.5, 0.5, 0.5]], "relaxed_in": "r²SCAN", "before_relaxation": {"source": "a calculated one from the Alexandria database", "space_group": "P4/mmm", "cell": {"a": 5.541, "c": 3.885}, "sites": [["Pd", "2e", 0, 0.5, 0.5], ["Pd", "4j", 0.2507, 0.2507, 0], ["Cu", "1b", 0, 0, 0.5], ["Ga", "1d", 0.5, 0.5, 0.5]]}}, "values": {"formation_energy_eV_per_atom": -0.25, "energy_above_hull_meV_per_atom": 49, "cohesive_energy_eV_per_atom": 4.17, "band_gap_eV": 0.0, "states_at_fermi_level_per_eV_per_atom": 0.95, "unenhanced_sommerfeld_coefficient_mJ_per_K2_per_mol_of_atoms": 2.24, "density_g_per_cm3": 11.13, "volume_Å3_per_atom": 14.4, "magnetic_order": "none", "dimensions_of_bonding": 3, "is_polar": false, "nearest_neighbours_Å": {"Pd–Pd": 2.72, "Pd–Cu": 2.73, "Pd–Ga": 2.73}, "neighbours": {"Pd1": "2 Cu at 2.73 Å, 2 Ga at 2.73 Å and 8 Pd at 2.73 Å [cuboctahedron]", "Pd2": "8 Pd (2 at 2.72, 4 at 2.73 and 2 at 2.74 Å), 2 Ga at 2.73 Å and 2 Cu at 2.73 Å [cuboctahedron]", "Cu": "12 Pd at 2.73 Å [cuboctahedron]", "Ga": "12 Pd at 2.73 Å [cuboctahedron]"}, "shortest_distances_of_other_pairs_Å": {"Cu–Ga": 3.86, "Cu–Cu": 3.86, "Ga–Ga": 3.86}, "lowest_mixture_of_other_formulas": [{"formula": "Pd6Cu2Ga", "space_group": "Fmmm", "share_of_atoms": 0.562, "formation_energy_eV_per_atom": -0.297, "structure_is_from": "Alexandria"}, {"formula": "Pd5Ga", "space_group": "Pnma", "share_of_atoms": 0.375, "formation_energy_eV_per_atom": -0.351, "structure_is_by_analogy": true}, {"formula": "Pd", "share_of_atoms": 0.062}], "energy_above_that_mixture_meV_per_atom": 49}, "notes_on_the_results": {"notes": ["In a separate calculation of its elastic constants at 0 K, a strain lowered the structure's energy, so it came out mechanically unstable. These values are for it undistorted.", "No lower state came from starting with parallel or opposed spins. The first, coarse run had moments, which died in the relaxation."]}, "run_times": {"relaxation_and_ground_state": ["The learned potential PET-MAD, first guess at the structure, which DFT may not use (8 atoms): 11 s on 4 vCPUs (Intel Xeon).", "r²SCAN single point, 11 runs: from 8 s (8 atoms, 300 k-points, light settings) to 42 s (16 atoms, 150 k-points, spin-polarised, light settings) on 4 vCPUs, summing to 3.3 min.", "r²SCAN single point (16 atoms, 192 k-points, spin-polarised, light settings): 17 s on 16 vCPUs (AMD EPYC).", "r²SCAN relaxation, 2 runs (8 atoms, 320 k-points, spin-polarised, 5 steps): 11 to 12 s each on 16 vCPUs (AMD EPYC).", "r²SCAN single point with band energies (8 atoms, 350 k-points, bands at 194 k-points): 20 s on 4 vCPUs (AMD EPYC).", "Together these used 26 vCPU-minutes."]}}